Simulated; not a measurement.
{"formula": "ZnAlPSe", "space_group": "R3m", "property": "point defect", "of": {"defect": "Fe on Zn's site"}, "method": {"name": "r²SCAN supercell at one k-point, searched from several starting structures in PBEsol, corrected for its size, and set against HSE06's band edges", "program": "VASP 6.6.1, with our DFT code for the band edges and the permittivity, and pydefect 0.10.1 for the correction", "known_error": "Twenty-nine levels of Ti to Cu, nearly all in tetrahedral semiconductors, were 0.2 eV from measured ones on average, but both in gaps of over 3.5 eV were 0.8 too high; formation energies were 0.5 eV off for Schottky and Frenkel pairs, nearly all in halides, and a like calculation of neutral oxygen vacancies was 0.8 eV off."}, "notes": ["Charges from +2 to −4 were calculated, in a supercell of 48 atoms whose images lie 10.4 Å apart. There, at one mean-value k-point, away from Γ, VASP relaxed 36 defect structures with PBEsol, and then, with r²SCAN, the best at each charge that the defect held. A relaxation stops, often at its first step in the second functional, once it is predicted to gain under 4 meV more in the first or 8 meV in the second, and that gain is counted. One that runs out of steps may have up to 50 meV left. The size correction (after Kumagai and Oba) uses a static permittivity of 9.4 to 9.6 by axis.", "An electron that might trap itself beside it wasn't sought. Only the nearest neighbours are listed, so longer bonds may be left out. HSE06 often makes so wide a gap too narrow, by a few tenths of an eV or, in the widest, by over 2 eV, so levels may lie further from one edge or both than is given, and one just inside the true gap may be missed. The edges' error also passes into the formation energies of charged states, and of those with a shallow or localised carrier.", "The remaining notes are on the crystal's structure and ground state.", "The gap in r²SCAN is typically 20 to 30% too narrow, by our tests."], "caution": "Some of these results are doubtful; see the notes after them.", "values": {"host_band_gap_eV": 2.91, "stable_charges": [1, 0, -1], "further_charges_may_be_stable": true, "transition_levels": [{"charges": "+1/0", "above_valence_band_eV": 0.74, "below_conduction_band_eV": 2.17}, {"charges": "0/-1", "above_valence_band_eV": 2.24, "below_conduction_band_eV": 0.67}], "formation_energy_with_fermi_level_at_valence_band_top_eV": {"+1": 0.21, "0": 0.95, "-1": 3.19}, "formation_energy_with_fermi_level_in_mid_gap_eV": 0.95, "growth_for_these_energies": {"favours_the_defect": "most", "chemical_potentials_from_elements_at_0_K_eV": {"Fe": -0.08, "Zn": -0.4}, "in_equilibrium_with": ["the phases into which the crystal would decompose, in its place", "solid AlP from the Materials Project", "solid ZnSe from the Materials Project", "solid FeP from the Materials Project", "solid Fe₃P from the Materials Project", "solid ZnAl₂Se₄ from the Materials Project"]}, "unpaired_electrons": {"+1": 5, "0": 4, "-1": 3}, "capture_of_a_carrier": {"charge_before": 1, "captures": "electron", "zero_phonon_line_eV": 2.17, "relaxation_energy_eV": 0.17, "mean_phonon_energy_meV": 36, "huang_rhys_factor": 4.9, "classical_barrier_to_nonradiative_capture_eV": 5.71, "emission_peak_if_radiative_eV": 2.0, "emission_width_at_300_K_eV": 0.24}}, "structure": {"cell": {"a": 3.924, "c": 19.337}, "sites": [["Zn", "3a", 0, 0, 0], ["Al", "3a", 0, 0, 0.4908], ["P", "3a", 0, 0, 0.1207], ["Se", "3a", 0, 0, 0.617]], "relaxed_in": "r²SCAN", "starting_structure": "a calculated one, made by putting other elements into a structure from the Materials Project or the Crystallography Open Database and relaxing it with the learned potential PET-OMat"}, "ground_state": {"method": "r²SCAN", "program": "our DFT code", "energy_above_hull_meV_per_atom": 9, "magnetic_order": "none"}, "notes_on_the_results": {"notes": ["Aligned by the mean electrostatic potential, HSE06's valence-band top lies 0.33 eV below r²SCAN's, and its conduction-band bottom 0.10 eV above r²SCAN's, whose gap is 2.49 eV with the supercell's settings. Unless it is said below, a deep level stays put while those edges move, so its depth changes by that edge's shift.", "At a charge of 0, with four unpaired electrons and 94% of the atoms' spin on one Fe, it has 1 P at 2.35 Å and 3 Se at 2.45 Å, where Zn had 1 P at 2.33 Å and 3 Se at 2.46 Å. At a charge of −1, with three unpaired electrons and 97% of the atoms' spin on one Fe, it has 1 P at 2.31 Å and 3 Se at 2.43 Å, where Zn had 1 P at 2.33 Å and 3 Se at 2.46 Å. At a charge of +1, with five unpaired electrons and 85% of the atoms' spin on one Fe, it has 1 P at 2.34 Å and 3 Se at 2.42 Å, where Zn had 1 P at 2.33 Å and 3 Se at 2.46 Å.", "These energies put the crystal 9 meV per atom above its competing phases of other formulas, which is within the functional's error, so it is taken as level with them, which narrows the chemical potentials' range or fixes them.", "At a charge of +1 the defect can capture an electron from the conduction-band bottom, which frees 2.17 eV. The atoms then move, by 1.1 amu^½ Å in mass-weighted distance, and give 0.17 eV to phonons, so the emission peaks at 2.00 eV. Of that relaxation, 0.08 eV is the correction for the cell's size, mostly for the ions' polarisation beyond it. The motion and its forces are only those within the cell. By the forces that set off that motion, the phonons' mean energy is 36 meV, and so the Huang–Rhys factor is 4.9. That makes the band 0.19 eV wide at half its height in the cold, and 0.24 eV at 300 K. The two states' parabolas cross 5.7 eV up, which is the classical barrier to capture without light. Any error in HSE06's gap passes into these energies. Stiff modes rule the phonons' mean energy, so the Huang–Rhys factor is a lower bound. This isn't the light of a transition within Fe's own d or f shells, which wasn't calculated. In our tests in GaN, this method's emission peaks were 0.15 to 0.9 eV too low.", "Where Fe has a partly filled d or f shell, its levels are less sure, since r²SCAN misplaces such a shell. At a charge of +2 a state with four unpaired electrons lay lowest in PBEsol, but had some of its charge in a band. So the one that was kept, with no unpaired electrons, may be an excited state, and that charge more stable than it seems.", "With the Fermi level at the valence-band top, the formation energy is 1.66 eV at a charge of +2 and 16.02 eV at −4. By these runs those charges are never stable, and in a larger cell the defect may not keep them."]}, "run_times": {"this_property": ["Our DFT code, r²SCAN single point (4 atoms, 108 k-points): 4 s on 4 vCPUs (Intel Xeon 6975P-C).", "Our DFT code, HSE06 single point (4 atoms, 108 k-points): 13 s on 16 vCPUs (AMD EPYC).", "Our DFT code, r²SCAN single point with band energies (4 atoms, 256 k-points, bands at 4 k-points): 7 s on 4 vCPUs (AMD EPYC).", "Our DFT code, r²SCAN DFPT Γ-point phonons, permittivity and Born charges with their ground state (4 atoms, 196 k-points, further k-points of its own for the field's response): 34 s on 4 vCPUs (AMD EPYC).", "pydefect, finite-size charge corrections, 41 runs: 2 to 3 s each on 4 vCPUs (AMD EPYC), summing to 95 s.", "Its runs, timed or not, include those on the perfect crystal, and any on an element, but not those behind its hull of competing phases."]}}